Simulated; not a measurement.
{"formula": "GaNbO4", "space_group": "C2/m", "property": "point defect", "of": {"defect": "Nb on Ga's site"}, "method": {"name": "HSE06 supercell at one k-point, with the atoms held where r²SCAN left them after a search in PBEsol, and corrected for its size", "program": "VASP 6.6.1, with our DFT code for the band gap and the permittivities, and pydefect 0.10.1 for the correction", "known_error": "This sort of defect wasn't checked systematically, but donors' levels deeper than 0.1 eV were 0.3 eV from measured ones on average, and anion vacancies' 0.5 eV."}, "notes": ["Charges from +2 to −4 were calculated, in a supercell of 72 atoms whose images lie 9.5 Å apart. There, at one mean-value k-point, away from Γ, VASP relaxed 27 defect structures with PBEsol, and then, with r²SCAN, the best at each charge that the defect held. A relaxation stops, often at its first step in the second functional, once it is predicted to gain under 4 meV more in the first or 8 meV in the second, and that gain is counted. One that runs out of steps may have up to 50 meV left. The size correction (after Kumagai and Oba) uses a static permittivity of 11.7 to 18.9 by axis.", "VASP then ran HSE06 on six of the defect's structures and on the perfect cell, with the atoms held. Those are the states that were stable in r²SCAN or might become so, and the hybrid hasn't tested any other charge. The valence-band top is the perfect cell's highest level, moved by r²SCAN's step from its k-point to the true top, and the gap of 5.1 eV is HSE06's by our DFT code.", "The remaining notes are on the crystal's structure and ground state.", "In a wide-gap oxide of Ti, V, Nb, Ta, Mo or W, the gap in r²SCAN is typically 0 to 15% below the measured edge of absorption, by our tests."], "caution": "Some of these results are doubtful; see the notes after them.", "values": {"stable_charges": null, "transition_levels": null}, "structure": {"cell": {"a": 12.491, "b": 3.795, "c": 6.622, "beta": 107.9}, "sites": [["Ga", "4i", 0.1976, 0, 0.316], ["Nb", "4i", 0.1035, 0, 0.7323], ["O", "4i", 0.0543, 0, 0.3649], ["O", "4i", 0.1379, 0, 0.0162], ["O", "4i", 0.259, 0, 0.6454], ["O", "4i", 0.3621, 0, 0.2979]], "relaxed_in": "r²SCAN", "starting_structure": "a measured one from the Crystallography Open Database"}, "ground_state": {"method": "r²SCAN", "program": "our DFT code", "energy_above_hull_meV_per_atom": 0, "magnetic_order": "none"}, "notes_on_the_results": {"notes": ["Its levels in HSE06 aren't settled, since not every run finished soundly.", "Counting from the valence-band top, the study from r²SCAN's energies, in the same gap, has (+2/+1) at 3.75 eV; (+1/0) at 4.22 eV; (0/−1) at 4.65 eV; (−1/−2) at 4.92 eV.", "These further numbers aren't settled. By HSE06's own states, at +2, +1, 0, −1 and −2, (+2/+1) lies 1.41 eV below the conduction-band bottom, (+1/0) lies 0.88 eV below the conduction-band bottom, (0/−1) lies 0.49 eV below the conduction-band bottom and (−1/−2) lies 0.08 eV below the conduction-band bottom.", "The remaining notes are on the crystal's structure and ground state.", "The crystal's relaxation began in space group C2 with 12 atoms in the primitive cell, and ended within 0.03 Å of the higher symmetry of space group C2/m."]}, "run_times": {"this_property": ["Our DFT code, r²SCAN single point (12 atoms, 72 k-points): 6 s on 4 vCPUs (AMD EPYC).", "Our DFT code, HSE06 single point with band energies (12 atoms, 36 k-points, bands at 6 k-points): 44 s on 16 vCPUs (AMD EPYC).", "Our DFT code, r²SCAN single point with band energies (12 atoms, 135 k-points, bands at 4 k-points): 9 s on 4 vCPUs (AMD EPYC).", "Our DFT code, r²SCAN DFPT Γ-point phonons, permittivity and Born charges with their ground state (12 atoms, 72 k-points, further k-points of its own for the field's response): 23 s on 16 vCPUs (AMD EPYC).", "pydefect, finite-size charge corrections, 30 runs: 2 to 3 s each on 4 vCPUs (AMD EPYC), summing to 70 s.", "Its runs, timed or not, include those on the perfect crystal, and the semilocal search for the defect's structures."]}}